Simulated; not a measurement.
{"formula": "Ca2GaNbO6", "space_group": "C2/m", "property": "surface energy and band edges", "of": {"face": "(1 1 1)", "termination": "2 O, with O at 0.84 Å beneath it as cut"}, "method": {"name": "r²SCAN on a slab, with HSE06 for the band edges that are marked so", "program": "dft", "known_error": "In our tests on ten faces, ionisation energies were on average 0.4 eV off in HSE06 and 0.8 in r²SCAN, and up to 1.1 and 1.7 too low (MgO), and seven faces' affinities 0.3 and 0.4 eV off on average, and up to 0.9 and 1.2; the surface energy is untested."}, "notes": ["The band edges are the crystal's own, and leave out the face's states in the gap.", "The cut breaks 9.5 Ca–O (2.43 to 2.80 Å), 4.7 Ga–O (1.99 Å) and 4.7 Nb–O (1.98 Å) bonds per nm², besides 14.2 Ca–O (3.03 to 3.06 Å) contacts, for the two new faces together.", "The slab is bare and stoichiometric. A learned potential (PET-OMat) chose its cut and starting positions, from which r²SCAN relaxed it, with its middle held. A reconstruction may have been missed.", "The remaining notes are on the crystal's structure and ground state.", "In a wide-gap oxide of Ti, V, Nb, Ta, Mo or W, the gap in r²SCAN is typically 0 to 15% below the measured edge of absorption, by our tests."], "caution": "Some of these results are doubtful; see the notes after them.", "values": {"surface_energy_J_per_m2": 1.31, "ionisation_energy_eV": 6.9, "electron_affinity_eV": 2.9, "ionisation_energy_hse06_eV": 7.61, "electron_affinity_hse06_eV": 2.55, "gap_at_face_eV": 3.37, "filled_surface_states_above_valence_top_eV": 0.64, "tensile_surface_stress_averaged_over_directions_N_per_m": 0.8, "outer_atoms_move_out_from_slab_middle_A": {"O": -0.15}}, "structure": {"cell": {"a": 9.423, "b": 5.478, "c": 5.475, "beta": 125.27}, "sites": [["Ca", "4i", 0.2511, 0, 0.7659], ["Ga", "2a", 0, 0, 0], ["Nb", "2d", 0, 0.5, 0.5], ["O", "4i", 0.2507, 0, 0.3411], ["O", "8j", 0.0492, 0.2491, 0.7998]], "relaxed_in": "r²SCAN", "starting_structure": "a calculated one from the Alexandria database", "slab": {"atoms": 60, "thickness_A": 16.4, "surface_cell": {"a": 5.45, "b": 7.74, "gamma": 89.9}}}, "ground_state": {"method": "r²SCAN", "program": "dft", "energy_above_hull_meV_per_atom": 18, "magnetic_order": "none"}, "notes_on_the_results": {"notes": ["The surface stress isn't converged with thickness: a thinner slab gives 0.5 N/m.", "Another cut of this face gives 1.28 J/m²."]}, "run_times": {"this_property": ["The learned potential PET-OMat, first guess at the structure, which DFT may not use (10 atoms): 12 s on 4 vCPUs (Intel Xeon).", "The learned potential PET-OMat, screening and relaxations of candidate slabs, 3 runs (at most 128 atoms): from 2.0 min (1 face) to 9.2 min (12 faces) on 16 vCPUs, summing to 14 min.", "r²SCAN relaxation in a fixed cell, 8 runs (cell with vacuum): from 24 s (40 atoms, 9 k-points, 6 steps) to 64 s (60 atoms, 6 k-points, 6 steps) on 16 vCPUs (AMD EPYC), summing to 5.3 min.", "r²SCAN single point, 12 runs: from 6 s (20 atoms, 72 k-points) to 60 s (100 atoms, 12 k-points, cell with vacuum) on 16 vCPUs (AMD EPYC), summing to 5.0 min.", "r²SCAN single point, 2 runs: 10 s (10 atoms, 108 k-points) and 32 s (40 atoms, 6 k-points, cell with vacuum) on 4 vCPUs (AMD EPYC).", "r²SCAN single point with band energies, 4 runs (12 k-points, cell with vacuum): from 52 s (60 atoms, bands at 29 k-points) to 2.2 min (100 atoms, bands at 22 k-points) on 16 vCPUs (AMD EPYC), summing to 6.1 min.", "r²SCAN single point with band energies, 2 runs (10 atoms, bands at 1 k-point): 4 s (48 k-points) and 4 s (4×4×4 k-mesh) on 4 vCPUs (AMD EPYC).", "HSE06 single point with band energies (10 atoms, 48 k-points, bands at 5 k-points): 14 s on 16 vCPUs (AMD EPYC).", "HSE06 single point, 3 runs (6 k-points, cell with vacuum): from 44 s (40 atoms) to 1.8 min (60 atoms) on 16 vCPUs, summing to 3.5 min.", "Together these used 9.3 vCPU-hours.", "These runs were for 4 cuts of its faces together."]}}